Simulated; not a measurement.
{"formula": "K5HCl4", "space_group": "Immm", "property": "relaxed structure and formation energy", "method": {"name": "r²SCAN+rVV10", "program": "dft"}, "notes": ["A learned potential took the relaxation's first steps, and DFT finished it. No distortion of lower symmetry was looked for, except any that an order of spins or orbitals brings, so the crystal may be unstable against one.", "The hull is built from a list of measured and predicted phases of these elements, in the same method. Most of those were relaxed by a learned potential and then loosely by DFT, which in a few left the potential's cell as it was.", "A label such as K1 counts that element's sites, in the structure's order.", "The formation energy is relative to bcc K, H₂ molecules and Cl₂ molecules.", "The gap in r²SCAN+rVV10 is typically 20 to 30% too narrow, by our tests."], "structure": {"cell": {"a": 4.328, "b": 6.181, "c": 21.748}, "sites": [["K", "2a", 0, 0, 0], ["K", "4i", 0, 0, 0.202], ["K", "4i", 0, 0, 0.4089], ["H", "2d", 0.5, 0, 0.5], ["Cl", "4j", 0.5, 0, 0.0997], ["Cl", "4j", 0.5, 0, 0.3045]], "relaxed_in": "r²SCAN+rVV10", "before_relaxation": {"source": "a calculated one from the Alexandria database", "space_group": "Immm", "cell": {"a": 4.415, "b": 6.31, "c": 22.19}, "sites": [["K", "2a", 0, 0, 0], ["K", "4i", 0, 0, 0.2015], ["K", "4i", 0, 0, 0.4089], ["H", "2d", 0.5, 0, 0.5], ["Cl", "4j", 0.5, 0, 0.0988], ["Cl", "4j", 0.5, 0, 0.3041]]}}, "values": {"formation_energy_eV_per_atom": -1.881, "energy_above_hull_meV_per_atom": 11, "cohesive_energy_eV_per_atom": 3.1, "band_gap_eV": 4.19, "gap_is_direct": false, "least_direct_gap_eV": 4.63, "density_g_per_cm3": 1.93, "volume_Å3_per_atom": 29.08, "magnetic_order": "none", "dimensions_of_bonding": 3, "is_polar": false, "nearest_neighbours_Å": {"K–H": 2.93, "K–Cl": 3.06}, "neighbours": {"K1": "4 Cl at 3.06 Å and 2 H at 3.09 Å [KCl₄H₂ octahedron]", "K2": "6 Cl (2 at 3.09, 2 at 3.10 and 2 at 3.11 Å) [KCl₆ octahedron]", "K3": "2 H at 2.93 Å and 4 Cl (2 at 3.10 and 2 at 3.14 Å) [KH₂Cl₄ octahedron, uneven bonds, angles 87 to 95°]", "H": "6 K (4 at 2.93 and 2 at 3.09 Å)", "Cl1": "6 K (2 at 3.06 and 4 at 3.10 Å)", "Cl2": "6 K (2 at 3.09, 2 at 3.11 and 2 at 3.14 Å)"}, "shortest_distances_of_other_pairs_Å": {"K–K": 3.96}, "lowest_mixture_of_other_formulas": [{"formula": "KCl", "space_group": "Fm-3m", "share_of_atoms": 0.8, "formation_energy_eV_per_atom": -2.288, "structure_is_from": "the Materials Project"}, {"formula": "KH", "space_group": "Fm-3m", "share_of_atoms": 0.2, "formation_energy_eV_per_atom": -0.309, "structure_is_from": "the Materials Project"}], "energy_above_that_mixture_meV_per_atom": 11}, "notes_on_the_results": {"notes": ["Another structure of this formula, one from Alexandria in space group R-3m, lies 3 meV per atom below the crystal, which counts as a tie, and has nearly the same volume.", "No moments survive from a start with parallel spins.", "The band gap is indirect, from the zone-boundary point k = (0.5, 0.5, 0) to the zone-boundary point k = (0, 0, 1). The least direct gap lies at the zone-boundary point k = (0, 0, 1). Here k is in the reciprocal axes of the conventional cell."], "on_the_method": {"known_error": "On compounds with a large volume per atom in our tests, it missed measured formation enthalpies by 0.06 eV per atom and volumes by 1.7% on average. Its competing phases and elements may have used any of our builds. Put on one zero, their energies agreed within 0.13 meV per atom in nine of ten, but about one magnetic run in fifty ended in another state."}}, "run_times": {"relaxation_and_ground_state": ["The learned potential PET-MAD, first guess at the structure, which DFT may not use (10 atoms): 7 s on 4 vCPUs (AMD EPYC).", "r²SCAN+rVV10 single point (10 atoms, 36 k-points, spin-polarised): 11 s on 4 vCPUs (Intel Xeon).", "r²SCAN+rVV10 relaxation (10 atoms, 36 k-points, 5 steps): 16 s on 4 vCPUs (Intel Xeon).", "r²SCAN+rVV10 relaxation (10 atoms, 200 k-points, 2 steps): 14 s on 16 vCPUs (Intel Xeon).", "r²SCAN+rVV10 single point with band energies (10 atoms, 36 k-points, bands at 63 k-points): 6 s on 16 vCPUs (Intel Xeon).", "r²SCAN+rVV10 single point with band energies, 2 runs (10 atoms, 36 k-points): 8 s (bands at 18 k-points) and 11 s (bands at 15 k-points) on 4 vCPUs (Intel Xeon).", "Together these used 8.9 vCPU-minutes."]}}